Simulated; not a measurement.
{"formula": "SrAu2SiTe4", "space_group": "I222", "property": "infrared spectrum", "method": {"name": "r²SCAN+rVV10, from the harmonic vibrations at Γ and the Born charges, with the response to a field in r²SCAN", "program": "dft", "known_error": "In our tests of r²SCAN on 200 measured infrared and Raman lines of 41 crystals, half of the frequencies were within 1.6% and nine in ten within 7%, soft ones worst, but no intensity was compared with a measurement."}, "notes": ["By symmetry, the optical modes are 4A, seen in Raman spectra alone; and 6B1 + 5B2 + 6B3, seen in both Raman and infrared spectra.", "Only a few kinds of bond are examined in naming a mode's motion, so it may also stretch others.", "The lines are at their harmonic, transverse frequencies. Stability away from Γ wasn't calculated. Intensities are areas, averaged over directions and for a mole of the formula as it's written. A relative one has the largest as 100, and is null where symmetry forbids the line. Brackets give the direction of the field that is absorbed. Only the main shares of the kinetic energy are given.", "The remaining notes are on the crystal's structure and ground state.", "The ground state's two gaps alone don't show whether spin–orbit coupling has inverted the bands.", "Without spin–orbit coupling, a narrow gap in r²SCAN+rVV10 of a compound of Sb, Te, Hg or Tl can be too wide as well as too narrow."], "caution": "Some of these results are doubtful; see the notes after them.", "structure": {"cell": {"a": 7.181, "b": 8.289, "c": 8.372}, "sites": [["Sr", "2a", 0, 0, 0], ["Au", "4h", 0.5, 0.3236, 0], ["Si", "2d", 0, 0.5, 0], ["Te", "8k", 0.2019, 0.3261, 0.1796]], "relaxed_in": "r²SCAN+rVV10", "starting_structure": "a calculated one from the Alexandria database"}, "values": {"infrared_active_lines": 17, "strongest_line_cm-1": null}, "ground_state": {"method": "r²SCAN+rVV10", "program": "dft", "energy_above_hull_meV_per_atom": 60, "magnetic_order": "none"}, "repeats": [{"of": "the infrared spectrum", "report": ["Where the record gives no value, any figure that this repeat has for it isn't a value either.", "The lines weren't repeated. In r²SCAN+rVV10 the least direct gap is only 0.20 eV, under our limit of 0.3 eV, below which the response to a field may not be converged."]}], "notes_on_the_results": {"notes": ["In r²SCAN+rVV10 the least direct gap is only 0.20 eV, under our limit of 0.3 eV, below which the response to a field may not be converged. So the spectrum's numbers are only as calculated, and none but the number of lines counts as a value.", "The Born charges, as means over directions and each element's atoms, are 2.77 for Sr, 0.55 for Au, 2.11 for Si and −1.49 for Te. A line's dipole needn't follow from the mean Born charges, since their principal values run from 2.21 to 3.18 for Sr, from 0.00 to 1.12 for Au, from 1.28 to 2.94 for Si and from −2.01 to −1.15 for Te.", "The lowest frequency is too near zero to tell whether the crystal would distort, since for such a vibration a real one under 20 cm⁻¹ can't be told from an imaginary one.", "The polar mode at 9 cm⁻¹ is so soft that a small error in the forces would move it far.", "Spin–orbit coupling may invert the bands, and these values, which leave it out, could then be far off."]}, "run_times": {"this_property": ["r²SCAN+rVV10 finite-difference Γ-point phonons with their ground state, 2 runs (8 atoms): 78 s (192 k-points) and 11 min (9×9×9 k-mesh) on 16 vCPUs.", "r²SCAN DFPT permittivity and Born charges with their ground state (8 atoms, 192 k-points, further k-points of its own for the field's response): 56 s on 16 vCPUs (AMD EPYC).", "Together these used 3.6 vCPU-hours."]}}